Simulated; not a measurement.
{"formula": "SrSnF6", "space_group": "P312", "property": "relaxed structure and formation energy", "method": {"name": "r²SCAN", "program": "dft", "known_error": "On oxides and halides in our tests, it missed measured formation enthalpies by 0.07 eV per atom and volumes by 1% on average. Its competing phases and elements may have used any of our builds. Put on one zero, their energies agreed within 0.13 meV per atom in nine of ten, but about one magnetic run in fifty ended in another state."}, "notes": ["A learned potential took the relaxation's first steps, and DFT finished it. No distortion of lower symmetry was looked for, except any that an order of spins or orbitals brings, so the crystal may be unstable against one.", "The values with spin–orbit coupling rest on a further run, with no atom moved. All the others leave it out.", "The hull is built from a list of measured and predicted phases of these elements, in the same method. Most of those were relaxed by a learned potential and then loosely by DFT, which in a few left the potential's cell as it was.", "The formation energy is relative to fcc Sr (ferromagnetic in r²SCAN, unlike the real metal; the moments lower that metal by about 8 meV per Sr atom), grey Sn and F₂ molecules.", "The gap of a halide in r²SCAN is typically 25 to 35% too narrow, by our tests."], "values": {"formation_energy_eV_per_atom": -3.315, "energy_above_hull_meV_per_atom": 20, "cohesive_energy_eV_per_atom": 4.61, "band_gap_eV": 6.6, "gap_is_direct": false, "least_direct_gap_eV": 6.61, "density_g_per_cm3": 3.89, "volume_Å3_per_atom": 17.1, "magnetic_order": "none", "formation_energy_with_spin_orbit_eV_per_atom": -3.312, "band_gap_with_spin_orbit_eV": 6.59, "least_direct_gap_with_spin_orbit_eV": 6.6, "dimensions_of_bonding": 3, "is_polar": false, "nearest_neighbours_Å": {"Sn–F": 1.97, "Sr–F": 2.42}, "neighbours": {"Sr": "6 F at 2.42 Å [SrF₆ octahedron, angles 86 to 101°]", "Sn": "6 F at 1.97 Å [SnF₆ octahedron]", "F": "1 Sn at 1.97 Å and 1 Sr at 2.42 Å"}, "lowest_mixture_of_other_formulas": [{"formula": "Sr2SnF8", "space_group": "C2/m", "share_of_atoms": 0.688, "formation_energy_eV_per_atom": -3.574, "structure_is_from": "Alexandria"}, {"formula": "SnF4", "space_group": "I4/mmm", "share_of_atoms": 0.312, "formation_energy_eV_per_atom": -2.623, "structure_is_from": "the Materials Project"}], "energy_above_that_mixture_meV_per_atom": -39}, "structure": {"cell": {"a": 5.448, "c": 5.323}, "sites": [["Sr", "1a", 0, 0, 0], ["Sn", "1d", "1/3", "2/3", 0.5], ["F", "6l", 0.0453, 0.3707, 0.2809]], "relaxed_in": "r²SCAN", "before_relaxation": {"source": "a calculated one from the Alexandria database", "space_group": "P312", "cell": {"a": 5.577, "c": 5.341}, "sites": [["Sr", "1a", 0, 0, 0], ["Sn", "1d", "1/3", "2/3", 0.5], ["F", "6l", 0.0494, 0.3709, 0.2784]]}}, "notes_on_the_results": {"notes": ["Through its 6 F, Sr shares corners with 6 Sn. Through its 6 F, Sn shares corners with 6 Sr.", "The crystal lies 20 meV per atom above another structure of this formula, one from our own calculations in space group P4_2/m. That structure has a formation energy of −3.335 eV per atom and 14.6 Å³ per atom, and is listed with 16 atoms in its primitive cell. On its own mesh of k-points, that structure's gap is 6.2 eV in r²SCAN.", "No moments survive from a start with parallel spins.", "The band gap is indirect, from a point near k = (0, 0, 0.21) to Γ. At their nearest, the two edges' k-points lie 0.25 Å⁻¹ apart. The least direct gap lies at Γ. Here k is in the reciprocal axes of the conventional cell."]}, "run_times": {"relaxation_and_ground_state": ["The learned potential PET-MAD, first guess at the structure, which DFT may not use (8 atoms): 12 s on 4 vCPUs (Intel Xeon).", "r²SCAN single point, 3 runs (8 atoms): from 7 s (4×4×4 k-mesh) to 10 s (7×7×7 k-mesh) on 4 vCPUs (AMD EPYC), summing to 25 s.", "r²SCAN relaxation (8 atoms, 81 k-points, 5 steps): 9 s on 4 vCPUs (AMD EPYC).", "r²SCAN single point with band energies, 2 runs (8 atoms, 81 k-points): 7 s (bands at 27 k-points) and 12 s (bands at 66 k-points) on 4 vCPUs (AMD EPYC).", "r²SCAN+SOC single point with band energies (8 atoms, 4×4×4 k-mesh, bands at 10 k-points): 12 s on 4 vCPUs (AMD EPYC).", "Together these used 5.1 vCPU-minutes."]}}